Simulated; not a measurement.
{"formula": "C4H6N7NaO2", "space_group": "P2_1/c", "property": "point defect", "of": {"defect": "F on O's site", "site": ["O", "4e", 0.1113, 0.9475, 0.1077]}, "method": {"name": "r²SCAN+rVV10 supercell at one k-point, searched from several starting structures in PBEsol, corrected for its size, and set against HSE06's band edges", "program": "VASP 6.6.1, with our DFT code for the band edges and the permittivity, and pydefect 0.10.1 for the correction"}, "notes": ["Charges from +1 to −1 were calculated, in a supercell of 160 atoms whose images lie 10.6 Å apart. There, at one mean-value k-point, away from Γ, VASP relaxed 14 defect structures with PBEsol, and then, with r²SCAN+rVV10, the best at each charge that the defect held. A relaxation stops, often at its first step in the second functional, once it is predicted to gain under 4 meV more in the first or 8 meV in the second, and that gain is counted. One that runs out of steps may have up to 50 meV left. The size correction (after Kumagai and Oba) uses a static permittivity of 3.9 to 5.0 by axis. Of two sites it is on the one that is lowest at a charge of +1, by 0.72 eV in PBEsol. Its other charges were started only there, and on another site its levels may differ.", "Only the nearest neighbours are listed, so longer bonds may be left out.", "The remaining notes are on the crystal's structure and ground state.", "The gap in r²SCAN+rVV10 is typically 20 to 30% too narrow, by our tests."], "caution": "Some of these results are doubtful; see the notes after them.", "structure": {"cell": {"a": 7.972, "b": 6.94, "c": 14.892, "beta": 114.51}, "sites": [["Na", "4e", 0.1019, 0.2459, 0.0211], ["C", "4e", 0.2726, 0.1119, 0.87], ["C", "4e", 0.3309, 0.6735, 0.9516], ["C", "4e", 0.3659, 0.0028, 0.7351], ["C", "4e", 0.4754, 0.7356, 0.5356], ["O", "4e", 0.1113, 0.9475, 0.1077], ["O", "4e", 0.3429, 0.1375, 0.6618], ["N", "4e", 0.074, 0.5557, 0.8543], ["N", "4e", 0.1619, 0.6301, 0.9447], ["N", "4e", 0.1846, 0.5544, 0.8092], ["N", "4e", 0.3512, 0.1991, 0.9567], ["N", "4e", 0.3477, 0.6283, 0.8686], ["N", "4e", 0.3915, 0.0951, 0.8283], ["N", "4e", 0.4458, 0.6742, 0.6121], ["H", "4e", 0.1357, 0.5369, 0.6776], ["H", "4e", 0.1328, 0.0606, 0.8349], ["H", "4e", 0.2283, 0.6045, 0.6104], ["H", "4e", 0.2429, 0.5859, 0.2145], ["H", "4e", 0.4584, 0.1389, 0.6507], ["H", "4e", 0.4874, 0.5866, 0.2509]], "relaxed_in": "r²SCAN+rVV10", "starting_structure": "a measured one from the Crystallography Open Database"}, "values": {"stable_charges": null, "transition_levels": null, "formation_energy_with_fermi_level_at_valence_band_top_eV": null, "formation_energy_with_fermi_level_in_mid_gap_eV": null}, "ground_state": {"method": "r²SCAN+rVV10", "program": "our DFT code", "energy_above_hull_meV_per_atom": 222, "magnetic_order": "none"}, "notes_on_the_results": {"notes": ["The band edges are HSE06's, by our DFT code, 5.0 eV apart. Aligned by the mean electrostatic potential, HSE06's valence-band top lies 0.41 eV below r²SCAN+rVV10's, and its conduction-band bottom 0.49 eV above r²SCAN+rVV10's, whose gap is 4.13 eV with the supercell's settings. Unless it is said below, a deep level stays put while those edges move, so its depth changes by that edge's shift.", "The defect's levels aren't settled, since at a charge of +1, 0 and −1 a run didn't finish or didn't settle.", "The study goes on without counting those runs of the defect, so none of the numbers below is settled. That leaves no calculated state at a charge of 0, though one there may be stable. It may lie far lower, so any formation energy below may be far too high, and any charge beyond those that were calculated is a guess. As the Fermi level rises through the gap, the defect's charge goes from +1 to −1. (+1/−1) isn't settled: at a charge of 0, the search for a trapped electron found only one that has at most a quarter of its orbital on any one atom, and whose depth this method can't give. Such a carrier can still be a small polaron that one atom shares with its neighbours. By r²SCAN or r²SCAN+rVV10, with the self-interaction taken out, most that we examined had over two thirds of their orbital on seven atoms. Whatever that state's energy, the charges +1 and −1 cross 3.55 eV above the valence-band top and 1.48 eV below the conduction-band bottom, so the donor level is at least that deep. The charge of −1 may not be stable at all, since the state at a charge of 0 may lie lower.", "At a charge of +1, it has 2 H at 1.29 to 1.52 Å, where O had 2 H at 0.98 Å, and lies 0.3 Å off the site. At a charge of −1, it has 2 H at 1.84 to 2.04 Å and 2 Na at 2.11 Å, where O had 2 H at 0.98 Å (of which 1 H is now 2.58 Å away), and lies 1.1 Å off the site, and 2 H atoms have moved 1.0 Å off their sites.", "Formation energy, not settled: 1.27 eV with the Fermi level in mid-gap (−1.25 eV at the valence-band top and 0.83 eV at the conduction-band bottom), with chemical potentials, counted from the elements at 0 K, of −3.64 eV for F and −2.30 eV for O, in equilibrium with elemental C, solid C₃H₆N₆, solid NaCON from our own calculations and solid NaF from the Materials Project. By these energies the crystal can't form from H₂, N₂ and O₂ at 1000 K and 1 bar (−0.71 eV for H, −1.03 eV for N and −1.10 eV for O), so, of the growths that its competing phases allow, the one that needs the least of those gases is taken, whether or not it is the best. Where the energy is below zero, the defect would form until it had moved the Fermi level. These energies put the crystal 218 meV per atom above its competing phases of other formulas, so it is taken as level with them, which narrows the chemical potentials' range or fixes them.", "At a charge of +1, 0 and −1 at least one starting structure didn't settle, or rearranged the whole cell, and is left out.", "These further numbers aren't settled. At a charge of 0 the search for a trapped electron found one that is bound by 2.25 eV, but only 24% of it lies on its leading atom. The distortion that traps the electron costs 0.83 eV, so that its light would peak at 1.95 eV."], "on_the_method": {"known_error": "Twenty donors' levels were 0.15 eV from measured ones on average, but the seven deeper than 0.1 eV were 0.4 off and the worst 1.4; formation energies were 0.5 eV off for Schottky and Frenkel pairs, nearly all in halides, and a like calculation of neutral oxygen vacancies was 0.8 eV off."}}, "run_times": {"this_property": ["Our DFT code, r²SCAN single point, 2 runs (80 atoms): 11 s (18 k-points) and 20 s (60 k-points) on 16 vCPUs (AMD EPYC).", "Our DFT code, r²SCAN single point with band energies, 7 runs (80 atoms): from 12 s (18 k-points, bands at 10 k-points) to 35 s (18 k-points, bands at 67 k-points) on 16 vCPUs (AMD EPYC), summing to 2.5 min.", "Our DFT code, HSE06 single point with band energies (80 atoms, 8 k-points, bands at 3 k-points): 3.2 min on 32 vCPUs (AMD EPYC).", "Our DFT code, r²SCAN DFPT Γ-point phonons, permittivity and Born charges with their ground state (80 atoms, 18 k-points, further k-points of its own for the field's response): 5.9 min on 16 vCPUs (AMD EPYC).", "pydefect, finite-size charge corrections, 24 runs: 2 to 6 s each on 4 vCPUs (AMD EPYC), summing to 92 s.", "Its runs, timed or not, include those on the perfect crystal, and any on an element, but not those behind its hull of competing phases."]}}